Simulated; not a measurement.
{"formula": "C16H16N2O4Se", "space_group": "C2/c", "property": "Bader charges", "method": {"name": "r²SCAN+rVV10, with Bader's analysis of the density", "program": "our DFT code", "known_error": "In our tests on over 100 crystals, our DFT code's and VASP's mean charges of an element differed by 0.01 e in the median, and by about 0.3 e at most, in perchlorates, where our DFT code's match a calculation with all the electrons."}, "notes": ["Sites are numbered by element in the order of the structure's list, and are given only where an element's atoms differ by 0.05 e or more.", "A Bader charge is not an oxidation state: in a salt it's usually smaller, and in an alloy it also counts how the atoms share the space.", "Our own script averages the atoms' charges, and gives any maximum of the density on a bond between two like atoms of a non-metal or metalloid to those atoms.", "The remaining notes are on the crystal's structure and ground state.", "The gap in r²SCAN+rVV10 is typically 20 to 30% too narrow, by our tests."], "structure": {"cell": {"a": 15.914, "b": 10.228, "c": 9.048, "beta": 93.73}, "sites": [["C", "8f", 0.0218, 0.0459, 0.4655], ["C", "8f", 0.0729, 0.4409, 0.6694], ["C", "8f", 0.0869, 0.0202, 0.364], ["C", "8f", 0.114, 0.1059, 0.8291], ["C", "8f", 0.1242, 0.1254, 0.2937], ["C", "8f", 0.1336, 0.5007, 0.0668], ["C", "8f", 0.174, 0.1204, 0.7269], ["C", "8f", 0.184, 0.1019, 0.1925], ["H", "8f", 0.0083, 0.1488, 0.4824], ["H", "8f", 0.0338, 0.3691, 0.6073], ["H", "8f", 0.09, 0.1921, 0.8816], ["H", "8f", 0.1079, 0.392, 0.7613], ["H", "8f", 0.1066, 0.225, 0.3182], ["H", "8f", 0.1953, 0.2162, 0.6938], ["H", "8f", 0.2124, 0.1812, 0.1337], ["H", "8f", 0.2295, 0.4503, 0.4482], ["O", "8f", 0.1331, 0.3854, 0.0299], ["O", "8f", 0.1865, 0.4113, 0.5242], ["N", "8f", 0.2087, 0.0187, 0.6599], ["Se", "4e", 0, 0.4277, 0.25]], "relaxed_in": "r²SCAN+rVV10", "starting_structure": "a measured one from the Crystallography Open Database"}, "values": {"mean_charges_e": {"C": 0.31, "H": 0.15, "O": -1.26, "N": -1.35, "Se": 0.22}, "charges_of_unlike_sites_e": {"C1": -0.02, "C2": -0.21, "C3": 0.0, "C4": -0.02, "C5": -0.02, "C6": 1.72, "C7": 0.52, "C8": 0.55, "H1": 0.06, "H2": 0.07, "H3": 0.09, "H4": 0.09, "H5": 0.1, "H6": 0.1, "H7": 0.1, "H8": 0.63}, "mean_basin_volumes_Å3": {"C": 9.4, "H": 5.6, "O": 17.9, "N": 13.9, "Se": 27.8}}, "ground_state": {"method": "r²SCAN+rVV10", "program": "our DFT code", "energy_above_hull_meV_per_atom": 200, "magnetic_order": "none"}, "notes_on_the_results": {"notes": ["The remaining notes are on the crystal's structure and ground state.", "Its volume ends 7% smaller than in the measured structure from which it began. The calculation leaves out thermal and zero-point expansion."]}, "run_times": {"this_property": ["Our DFT code, r²SCAN+rVV10 single point with Bader charges (78 atoms, 60 k-points): 57 s on 16 vCPUs (Intel Xeon)."]}}